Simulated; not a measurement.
{"formula": "TlCr5S8", "space_group": "C2/m", "property": "altermagnetism and spin splitting", "method": {"name": "r²SCAN", "program": "dft", "known_error": "Its classing of a given order agreed with a second analysis for all 137 antiferromagnets in our tests, so it is as sure as the calculated order and structure."}, "notes": ["The values leave out spin–orbit coupling.", "The remaining notes are on the crystal's structure and ground state.", "r²SCAN can choose the wrong magnetic order, or give one to a crystal that really has none."], "caution": "The crystal's structure or ground state is in some doubt; see the notes after the results.", "structure": {"cell": {"a": 17.769, "b": 3.48, "c": 8.686, "beta": 104.87}, "sites": [["Tl", "2a", 0, 0, 0], ["Cr", "2d", 0, 0.5, 0.5], ["Cr", "4i", 0.1573, 0, 0.4794], ["Cr", "4i", 0.2051, 0, 0.8326], ["S", "4i", 0.0745, 0, 0.6547], ["S", "4i", 0.2615, 0, 0.3448], ["S", "4i", 0.3292, 0, 0.0138], ["S", "4i", 0.4142, 0, 0.6737]], "relaxed_in": "r²SCAN", "starting_structure": "a calculated one from the Materials Project"}, "values": {"is_altermagnet": false, "largest_spin_moment_within_a_sphere_μB": 2.73}, "ground_state": {"method": "r²SCAN", "program": "dft", "energy_above_hull_meV_per_atom": 0, "magnetic_order": "antiferromagnetic"}, "notes_on_the_results": {"notes": ["In the calculated order, spins are opposed in all of the Cr2–Cr3 pairs at 2.97 Å and in all of the Cr1–Cr2 pairs at 3.34 Å. An element's sites are numbered as they come in the structure. The real crystal's pattern can be another.", "It isn't an altermagnet, since a translation takes one spin's atoms to the other's, which makes the two spins' bands the same at every k-point. None of the orders that were searched is one.", "The remaining notes are on the crystal's structure and ground state.", "Against the structure on which the magnetic orders were first compared, the lowest one's relaxation strains the crystal by up to 1.4% and shifts atoms by up to 0.09 Å.", "Without a U, the gap in r²SCAN of a compound with moments on an open d shell can be several times too narrow."]}}